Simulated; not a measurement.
{"reaction": "[Co(H₂O)₆]²⁺ + C₃H₅NO₂S²⁻ ⇌ [Co(C₃H₅NO₂S)(H₂O)₃] + 3 H₂O", "what": "Binding of C₃H₅NO₂S²⁻, to give Co(II) with 1 × L-cysteinate, at a net charge of 0", "ligand": {"name": "L-cysteinate", "as_a_neutral_molecule": "C₃H₇NO₂S", "SMILES_without_its_movable_protons,_and_with_its_donors_numbered": "[NH2:1][C@@H](C[S-:4])C([O-:2])=[O:3]"}, "about": "An equilibrium in water at 25 °C and infinite dilution, of the sort that decides what wet etches, cleans and polishes dissolve and keep in solution. A complex here has one central atom, and is given in its lowest form found, with whatever number of bound waters that has. Ions and ligands are crossed to fill series, so many of these species would really precipitate, polymerise or react further, or form too slowly to be seen, and none of that is considered.", "series": ["Binding of C₃H₅NO₂S²⁻, to give M(II) with 1 × L-cysteinate, at a net charge of 0", "Binding of L, with a charge of −2, to give Co(II) with 1 × L, at a net charge of 0", "Binding of C₃H₅NO₂S²⁻, to give Co(II) with n × L-cysteinate, at a net charge of +2 − 2n"], "method": {"solvent": "There are two models of the water, both inside a continuum. The fuller one gives each solute 12 explicit outer waters, beyond any that are bound to its centre. The other has no outer waters. The continuum has no hydrogen bonds, and hydrates small or highly charged ions too weakly, so without outer waters a reaction that neutralises charge is often too favourable by many powers of ten.", "structures": "The learned potential OrbMol-v2, with a cheap continuum and corrections from DFT, searched the number of bound waters, the donors, the protons' places, the shape and the conformation. The lowest forms were then relaxed in B3LYP-D4 by PySCF, in C-PCM water with SMD's radii, with def2-SVP on H to F, def2-TZVP on heavier atoms (less the main groups' f functions), and diffuse functions on N, chalcogens and halogens. They were ranked by their free energy in ωB97M-V, the main method, less 8 kJ/mol for each bound water, which is our estimate of its gain from outer waters. The lowest was given outer waters, as were any close second and any likely form with one or two more bound waters, which may last only among outer ones. The lowest of those was then taken, by that method and the potential's vibrations, or by DFT's own where those were in doubt. It's used in every method. The model with no outer waters uses the form from which that cluster was begun, which needn't be its own lowest. Except under its clusters, a species is described below as it is with no outer waters.", "outer_waters": "The learned potential searched about 250 arrangements of the outer waters on that form, and B3LYP-D4 relaxed the whole of the likeliest cluster in which the solute keeps its protons and ligands. Its vibrations are from one-sided differences of DFT's forces, less the potential's estimate of their anharmonic error. A solute X has the chemical potential of X(H₂O)₁₂, less that of (H₂O)₁₂ at a twelfth of the liquid's concentration. One minimum so stands for the liquid's many arrangements. Bound waters may come off as it relaxes, which leaves more than 12 outer ones, and those further ones are subtracted at water's own chemical potential. The solute's conformation isn't searched again among the waters, so it may keep an inner hydrogen bond that they would really open. A free ligand, or an ion with only water's ligands, usually has the mean of two or three independent searches. Any CCSD(T) value with outer waters is ωB97M-V's, plus what CCSD(T) changes in the reaction without them, in which each proton is for this counted as H₃O⁺ less H₂O. There is none if a species has another form among the waters.", "free_energies": "All methods share the terms for nuclear motion: a rigid rotor with B3LYP-D4's unscaled harmonic vibrations, from differences of its forces, with Grimme's free-rotor entropy for modes under about 100 cm⁻¹. Small imaginary wavenumbers, which waters' nearly free turns often give, count as real. The terms include the spin's multiplicity and the symmetry number, which for a complex and its clusters is that of its donors on the nearest ideal polyhedron, halved if it's chiral and its ligand isn't. A linear complex has the whole molecule's, if that is larger. Other forms, conformers and orbital degeneracy aren't counted. Solutes are at 1 mol/L, and water is the pure liquid.", "energies": "Final energies are single points by PySCF, in the def2-TZVPD basis with density fitting, in SMD's continuum of water at 25 °C, with SMD18's radii for Br and I and at least 2 Å for each metal. Elements past Kr have def2's scalar-relativistic core potentials, and there is no other relativity, no spin–orbit coupling and no counterpoise correction. The second continuum is C-PCM, with 1.2 times the van der Waals radii (1.32 Å for H, and at least 2.4 Å for metals) and no surface tensions. The values in a vacuum are on the same structures. There most ions with two or more negative charges don't bind their last electrons, which only the basis holds in. Open shells are unrestricted. Several fillings of the centre's open shell were tried where its levels lie close.", "water": "With outer waters, a water molecule's chemical potential is the step from (H₂O)₁₂ to (H₂O)₁₃, by the means of about 16 searches of each. Without them, it's that of one molecule in the continuum, at 55.34 mol/L.", "properties": "Charges, spins and Wiberg's bond orders are of ωB97M-V's orbitals in SMD, in intrinsic atomic orbitals that are built on the free atoms' Hartree–Fock orbitals. The frontier levels are that calculation's too, where the lowest empty one is often a diffuse state, and the dipole is about the centre of mass.", "tests": "Of 464 species that were searched again with twice the starts, 13 came out over 14 kJ/mol lower with outer waters, which is 2.5 powers of ten in a constant, and 13 as much higher. The largest fall was 25 kJ/mol. Of 925 searches of outer waters on ions that had several, 1 ended over 25 kJ/mol above their middle one, or the lower of two. Such a stray is left out, but wouldn't be noticed in a complex with a ligand, which nearly always has only one. In 189 reactions with no outer waters, ωB97M-V/def2-QZVPPD was 2.9 kJ/mol from the main method on average (4.2% of their free energies' mean size). In 189 reactions with no outer waters, ωB97M-V by Psi4 was 0.9 kJ/mol from the main method on average (1.3% of their free energies' mean size).", "runs": "The runs below include those on rival forms, whose warnings needn't apply to the forms that are used."}, "results": [{"model": "with 12 outer waters", "equation": "[Co(H₂O)₆]²⁺ + C₃H₅NO₂S²⁻ ⇌ [Co(C₃H₅NO₂S)(H₂O)₃] + 3 H₂O", "known_error": "Against 553 binding constants that were measured, or follow from measured constants, ωB97M-V's values with 12 outer waters were 2.5 powers of ten off on average (50% of their mean size), with a mean error of +1.8. The other methods' average misses were: PBE0-D3(BJ) 3.3, r²SCAN-D4 2.9, CCSD(T) 2.5 (on 131). Between like-charged cases that differ only in the ion or the ligand, the 2741 changes were off by 67% of their measured mean size, and 92% of the 1754 of a power of ten or more had the right sign. Within one oxidation state, the 2708 changes were off by 67% of their measured mean size, and 92% of the 1736 of a power of ten or more had the right sign. The check of ωB97M-V, whose marks were 2 powers of ten, 50% and 85%, was missed. For the 172 with a ligand that we class, like this one, as binding by two donors, the mean error was +2.3, with a standard deviation of 1.8. For the 77 with this case's charges, the mean error was +2.1, with a standard deviation of 2.1. For the 52 with this ion, the mean error was +2.8, with a standard deviation of 2.4. For the 2 with this ligand, the mean error was +4.0.", "scatter": "Independent searches of one solute's outer waters scatter by about 6 kJ/mol, which here is a standard deviation of about 1.3 in the value.", "log₁₀ K of binding": {"ωB97M-V": 11.9, "PBE0-D3(BJ)": 14.1, "r²SCAN-D4": 13.4}, "agreement": "The 3 methods agree in sign, and span 2.2, or 18% of ωB97M-V's value. They share the structures and the model of the water, whose errors aren't in that spread."}, {"model": "with no outer waters", "equation": "[Co(H₂O)₆]²⁺ + C₃H₅NO₂S²⁻ ⇌ [Co(C₃H₅NO₂S)(H₂O)₃] + 3 H₂O", "known_error": "Against 553 binding constants that were measured, or follow from measured constants, ωB97M-V's values with no outer waters were 9.3 powers of ten off on average (185% of their mean size), with a mean error of +9.3. The other methods' average misses were: PBE0-D3(BJ) 10.0, r²SCAN-D4 10.1, LC-ωPBE-D3(BJ) 10.4, CCSD(T) 9.1 (on 188). Between like-charged cases that differ only in the ion or the ligand, the 2741 changes were off by 121% of their measured mean size, and 93% of the 1754 of a power of ten or more had the right sign. Within one oxidation state, the 2708 changes were off by 120% of their measured mean size, and 93% of the 1736 of a power of ten or more had the right sign. The check of ωB97M-V, whose marks were 2 powers of ten, 50% and 85%, was missed. For the 172 with a ligand that we class, like this one, as binding by two donors, the mean error was +9.8, with a standard deviation of 4.6. For the 77 with this case's charges, the mean error was +10.2, with a standard deviation of 3.4. For the 52 with this ion, the mean error was +7.8, with a standard deviation of 5.1. For the 2 with this ligand, the mean error was +17.9.", "log₁₀ K of binding": {"ωB97M-V": 26.4, "PBE0-D3(BJ)": 28.2, "r²SCAN-D4": 28.7, "LC-ωPBE-D3(BJ)": 30.3}, "agreement": "The 4 methods agree in sign, and span 3.9, or 15% of ωB97M-V's value. They share the structures and the model of the water, whose errors aren't in that spread.", "in_another_continuum": {"ωB97M-V in C-PCM": 29.4}}], "free_energy's_parts_kJ_per_mol": {"ωB97M-V energy in a vacuum": -1514.4, "ωB97M-V SMD solvation": 1399.8, "B3LYP-D4 nuclear motion, with spin and symmetry": -35.9, "total with no outer waters": -150.5, "ωB97M-V change to the model with outer waters": 82.7, "total with 12 outer waters": -67.8}, "species": [{"species": "[Co(H₂O)₆]²⁺", "spin": "quartet", "spins_tried": ["quartet"], "ωB97M-V_⟨S²⟩": 3.754, "coordination_number": 6, "shape": "octahedral", "bonds_to_the_centre": [{"donor": "H₂O", "B3LYP-D4_lengths_Å": [2.112, 2.113, 2.113, 2.126, 2.126, 2.126], "ωB97M-V_bond_orders": [0.16, 0.16, 0.16, 0.16, 0.16, 0.16]}], "ωB97M-V_charges_e": {"Co": 1.44, "H₂O, on average": 0.09}, "ωB97M-V_spin_on_the_centre": 2.8, "most_positive_proton": {"on": "O", "ωB97M-V_charge_e": 0.436, "B3LYP-D4_bond_length_Å": 0.971}, "ωB97M-V_levels_eV": {"highest filled": -10.672, "lowest empty": 0.311}, "ωB97M-V_dipole_D": 8.37, "ωB97M-V_SMD_solvation_energy_kJ_per_mol": -928.8, "B3LYP-D4_zero_point_energy_kJ_per_mol": 384.8, "B3LYP-D4_symmetric_stretch_of_the_bonds_to_the_centre_cm⁻¹": 346, "symmetry_number": 24, "searched": {"relaxations by the learned potential": 396, "constitutions ranked by DFT": 13, "forms that DFT began to relax": 12}, "other_forms": [{"form": "[Co(H₂O)₅]²⁺", "spin": "quartet", "shape": "trigonal bipyramidal", "donors": {"H₂O": 5}, "free_energy_above_it_with_no_outer_waters_kJ_per_mol": {"ωB97M-V": 27.5, "PBE0-D3(BJ)": 23.6, "r²SCAN-D4": 29.8, "LC-ωPBE-D3(BJ)": 21.7}}], "its_clusters_with_outer_waters": [{"hydrogen_bonds_given_to_the_outer_waters": 12, "hydrogen_bonds_taken_from_them": 6, "ωB97M-V_charge_on_them_e": 0.52, "B3LYP-D4_bonds_to_the_centre_Å": {"H₂O": [2.138, 2.142, 2.143, 2.153, 2.156, 2.156]}, "ωB97M-V_chemical_potential_less_that_with_no_outer_waters_kJ_per_mol": -12.3}, {"hydrogen_bonds_given_to_the_outer_waters": 12, "hydrogen_bonds_taken_from_them": 3, "ωB97M-V_charge_on_them_e": 0.63, "B3LYP-D4_bonds_to_the_centre_Å": {"H₂O": [2.072, 2.134, 2.137, 2.148, 2.15, 2.172]}, "ωB97M-V_chemical_potential_less_that_with_no_outer_waters_kJ_per_mol": -23.4}, {"hydrogen_bonds_given_to_the_outer_waters": 12, "hydrogen_bonds_taken_from_them": 4, "ωB97M-V_charge_on_them_e": 0.59, "B3LYP-D4_bonds_to_the_centre_Å": {"H₂O": [2.073, 2.13, 2.151, 2.156, 2.162, 2.167]}, "ωB97M-V_chemical_potential_less_that_with_no_outer_waters_kJ_per_mol": -14.9}]}, {"species": "C₃H₅NO₂S²⁻", "spin": "singlet", "most_positive_proton": {"on": "N", "ωB97M-V_charge_e": 0.281, "B3LYP-D4_bond_length_Å": 1.023}, "ωB97M-V_most_negative_donor's_charge_e": -0.82, "ωB97M-V_levels_eV": {"highest filled": -6.963, "lowest empty": 1.142}, "ωB97M-V_dipole_D": 2.19, "ωB97M-V_SMD_solvation_energy_kJ_per_mol": -797.3, "B3LYP-D4_zero_point_energy_kJ_per_mol": 223.6, "symmetry_number": 1, "searched": {"relaxations by the learned potential": 176, "constitutions ranked by DFT": 1, "forms that DFT began to relax": 3}, "its_clusters_with_outer_waters": [{"hydrogen_bonds_given_to_the_outer_waters": 0, "hydrogen_bonds_taken_from_them": 9, "ωB97M-V_charge_on_them_e": -0.79, "ωB97M-V_chemical_potential_less_that_with_no_outer_waters_kJ_per_mol": -64.3}, {"hydrogen_bonds_given_to_the_outer_waters": 0, "hydrogen_bonds_taken_from_them": 9, "ωB97M-V_charge_on_them_e": -0.76, "ωB97M-V_chemical_potential_less_that_with_no_outer_waters_kJ_per_mol": -60.7}, {"hydrogen_bonds_given_to_the_outer_waters": 0, "hydrogen_bonds_taken_from_them": 8, "ωB97M-V_charge_on_them_e": -0.76, "ωB97M-V_chemical_potential_less_that_with_no_outer_waters_kJ_per_mol": -59.5}]}, {"species": "[Co(C₃H₅NO₂S)(H₂O)₃]", "spin": "quartet", "spins_tried": ["quartet"], "ωB97M-V_⟨S²⟩": 3.756, "coordination_number": 6, "shape": "octahedral", "opposite_each_other": ["H₂O and amine N of C₃H₅NO₂S", "H₂O and carboxyl O of C₃H₅NO₂S", "H₂O and thiol S of C₃H₅NO₂S"], "bonds_to_the_centre": [{"donor": "carboxyl O of C₃H₅NO₂S", "B3LYP-D4_lengths_Å": [2.137], "ωB97M-V_bond_orders": [0.17]}, {"donor": "amine N of C₃H₅NO₂S", "B3LYP-D4_lengths_Å": [2.155], "ωB97M-V_bond_orders": [0.19]}, {"donor": "thiol S of C₃H₅NO₂S", "B3LYP-D4_lengths_Å": [2.365], "ωB97M-V_bond_orders": [0.4]}, {"donor": "H₂O", "B3LYP-D4_lengths_Å": [2.197, 2.201, 2.208], "ωB97M-V_bond_orders": [0.13, 0.13, 0.12]}], "ωB97M-V_charges_e": {"Co": 1.31, "C₃H₅NO₂S": -1.52, "H₂O, on average": 0.07}, "ωB97M-V_spin_on_the_centre": 2.73, "most_positive_proton": {"on": "O", "ωB97M-V_charge_e": 0.428, "B3LYP-D4_bond_length_Å": 0.97}, "ωB97M-V_levels_eV": {"highest filled": -7.823, "lowest empty": 0.57}, "ωB97M-V_dipole_D": 20.52, "ωB97M-V_SMD_solvation_energy_kJ_per_mol": -233.9, "B3LYP-D4_zero_point_energy_kJ_per_mol": 424.4, "symmetry_number": 1, "searched": {"relaxations by the learned potential": 220, "constitutions ranked by DFT": 32, "forms that DFT began to relax": 9}, "other_forms": [{"form": "[Co(C₃H₅NO₂S)(H₂O)₄]", "spin": "quartet", "shape": "octahedral", "donors": {"amine N of C₃H₅NO₂S": 1, "thiol S of C₃H₅NO₂S": 1, "H₂O": 4}, "free_energy_above_it_with_no_outer_waters_kJ_per_mol": {"ωB97M-V": 17.7, "PBE0-D3(BJ)": 15.8, "r²SCAN-D4": 14.9, "LC-ωPBE-D3(BJ)": 19.2}}, {"form": "[Co(C₃H₅NO₂S)(H₂O)₂]", "spin": "quartet", "shape": "trigonal bipyramidal", "donors": {"amine N of C₃H₅NO₂S": 1, "thiol S of C₃H₅NO₂S": 1, "carboxyl O of C₃H₅NO₂S": 1, "H₂O": 2}, "free_energy_above_it_with_no_outer_waters_kJ_per_mol": {"ωB97M-V": 4.7, "PBE0-D3(BJ)": -0.6, "r²SCAN-D4": 0.9, "LC-ωPBE-D3(BJ)": -2.1}}], "B3LYP-D4_harmonic_wavenumbers_cm⁻¹": "48 69 87 101 103 120 124 124 134 139 162 187 212 224 248 262 275 302 334 369 382 393 410 425 483 506 526 576 599 657 726 803 861 912 955 1011 1070 1145 1176 1259 1327 1337 1415 1436 1579 1580 1581 1595 1611 3043 3058 3107 3482 3556 3746 3757 3760 3822 3834 3837", "B3LYP-D4_atoms_Å": "Co 0.000 0.000 0.000; N -0.269 -2.025 0.687; C -1.731 -2.016 0.865; C -2.084 -1.082 2.037; S -1.325 0.589 1.868; C -2.377 -1.504 -0.436; O -1.670 -0.702 -1.134; O -3.542 -1.855 -0.713; H 0.009 -2.734 0.004; H 0.196 -2.261 1.566; H -2.133 -3.020 1.080; H -3.178 -0.998 2.114; H -1.722 -1.550 2.967; O 0.112 1.993 -0.928; O 1.960 0.396 0.910; O 1.202 -0.555 -1.767; H 1.014 -1.448 -2.097; H 0.085 2.735 -0.303; H 1.826 0.495 1.867; H 2.360 1.234 0.626; H 0.919 2.134 -1.450; H 2.162 -0.533 -1.630", "forms_compared_with_outer_waters": {"about": "Each is from its own search, and as DFT left it. Their free energies are by ωB97M-V and the learned potential's vibrations, and are unsure by about 10 kJ/mol. ", "forms": [{"form": "[Co(C₃H₅NO₂S)(H₂O)₃]", "spin": "quartet", "shape": "octahedral", "donors": {"amine N of C₃H₅NO₂S": 1, "thiol S of C₃H₅NO₂S": 1, "carboxyl O of C₃H₅NO₂S": 1, "H₂O": 3}, "free_energy_kJ_per_mol": 0}, {"form": "[Co(C₃H₅NO₂S)(H₂O)₄]", "spin": "quartet", "shape": "octahedral", "donors": {"amine N of C₃H₅NO₂S": 1, "thiol S of C₃H₅NO₂S": 1, "H₂O": 4}, "free_energy_kJ_per_mol": 5}]}, "its_clusters_with_outer_waters": [{"hydrogen_bonds_given_to_the_outer_waters": 7, "hydrogen_bonds_taken_from_them": 7, "ωB97M-V_charge_on_them_e": -0.03, "B3LYP-D4_bonds_to_the_centre_Å": {"amine N of C₃H₅NO₂S": [2.14], "carboxyl O of C₃H₅NO₂S": [2.204], "thiol S of C₃H₅NO₂S": [2.445], "H₂O": [2.149, 2.18, 2.194]}, "ωB97M-V_chemical_potential_less_that_with_no_outer_waters_kJ_per_mol": -22.8}], "the_first_cluster's_B3LYP-D4_atoms_Å": "Co 0.000 0.000 0.000; N -0.604 -1.954 0.632; C -2.051 -1.774 0.825; C -2.296 -0.843 2.026; S -1.359 0.736 1.894; C -2.645 -1.143 -0.439; O -1.850 -0.408 -1.127; O -3.845 -1.338 -0.709; H -0.426 -2.662 -0.083; H -0.165 -2.290 1.495; H -2.571 -2.727 1.012; H -3.372 -0.638 2.114; H -1.979 -1.367 2.940; O 0.369 2.035 -0.734; O 1.925 0.012 1.023; O 1.129 -0.621 -1.719; H 0.793 -1.426 -2.187; H -0.412 2.614 -0.552; H 1.792 0.016 2.000; H 2.429 0.836 0.807; H 0.516 2.035 -1.711; H 1.167 0.085 -2.402; O 2.794 -2.605 0.765; H 3.752 -2.674 0.889; H 2.605 -1.638 0.758; O 1.204 -2.928 3.080; H 1.171 -1.998 3.384; H 1.820 -2.903 2.315; O 0.973 1.602 -3.348; H 1.676 2.082 -3.809; H 0.170 1.636 -3.929; O -1.950 3.267 -0.013; H -2.072 2.567 0.667; H -1.951 4.129 0.467; O -2.773 1.918 -2.287; H -2.457 1.076 -1.880; H -2.575 2.587 -1.597; O -1.926 5.720 1.241; H -1.027 6.082 1.283; H -2.213 5.678 2.167; O 1.077 -0.156 3.623; H 0.230 0.224 3.262; H 1.330 0.403 4.373; O -1.938 -1.134 -3.836; H -1.998 -0.862 -2.894; H -1.730 -0.296 -4.298; O -1.419 1.552 -4.587; H -1.962 1.837 -3.806; H -1.700 2.099 -5.335; O -5.209 0.469 -2.323; H -4.758 -0.224 -1.786; H -4.510 1.150 -2.404; O 2.912 2.411 0.197; H 1.983 2.496 -0.125; H 3.003 3.072 0.901; O 0.113 -2.755 -3.071; H -0.608 -2.230 -3.502; H 0.678 -3.063 -3.796"}], "run_times": ["a search by a learned potential (OrbMol-v2, with a cheap continuum), with single points by B3LYP-D4 in C-PCM water in PySCF, 4 runs (3 to 22 atoms): 18 to 286 s each on 8 vCPUs (AMD EPYC).", "relaxation of the likeliest forms by B3LYP-D4 in C-PCM water, in PySCF, 2 runs (22 atoms): 819 to 1,046 s each on 8 vCPUs (AMD EPYC, Intel Xeon).", "a search by a learned potential (OrbMol-v2, with a cheap continuum), with single points and forces by B3LYP-D4 in C-PCM water in PySCF (22 atoms): 264 s on 8 vCPUs (AMD EPYC).", "relaxation of the likeliest forms by B3LYP-D4 in C-PCM water, in PySCF, 2 runs (3 to 12 atoms): 17 to 142 s each on 4 vCPUs (AMD EPYC).", "vibrations by B3LYP-D4 in C-PCM water, in PySCF, 2 runs (3 to 12 atoms): 5 to 234 s each on 4 vCPUs (AMD EPYC).", "def2-TZVPD single points in PySCF, in four functionals in SMD water, and in ωB97M-V also in C-PCM and a vacuum, 12 runs (3 to 25 atoms): 11 to 2,216 s each on 4 vCPUs (AMD EPYC, Intel Xeon).", "vibrations by B3LYP-D4 in C-PCM water, in PySCF, 5 runs (16 to 25 atoms): 251 to 1,148 s each on 16 vCPUs (AMD EPYC, Intel Xeon).", "a search of outer waters by a learned potential (OrbMol-v2, with a cheap continuum), 8 runs (48 to 61 atoms): 552 to 1,488 s each on 32 vCPUs (AMD EPYC, Intel Xeon).", "relaxation with outer waters by B3LYP-D4 in C-PCM water, in PySCF, 6 runs (48 to 55 atoms): 673 to 1,806 s each on 16 vCPUs (AMD EPYC, Intel Xeon).", "vibrations with outer waters by B3LYP-D4 in C-PCM water, in PySCF, 19 runs (48 to 58 atoms): 1,053 to 2,496 s each on 32 vCPUs (AMD EPYC, Intel Xeon).", "def2-TZVPD single points in PySCF, in three functionals in SMD water, 6 runs (48 to 55 atoms): 731 to 1,709 s each on 16 vCPUs (AMD EPYC, Intel Xeon).", "a search by a learned potential (OrbMol-v2, with a cheap continuum), with single points and forces by B3LYP-D4 in C-PCM water in PySCF (28 atoms): 1,298 s on 16 vCPUs (AMD EPYC).", "relaxation of the likeliest forms by B3LYP-D4 in C-PCM water, in PySCF (28 atoms): 2,326 s on 16 vCPUs (AMD EPYC).", "relaxation with outer waters by B3LYP-D4 in C-PCM water, in PySCF, 2 runs (58 to 61 atoms): 1,530 to 3,626 s each on 32 vCPUs (AMD EPYC, Intel Xeon).", "def2-TZVPD single points in PySCF, in three functionals in SMD water, 2 runs (58 to 61 atoms): 1,181 to 1,664 s each on 32 vCPUs (AMD EPYC, Intel Xeon)."]}